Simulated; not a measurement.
{"formula": "SrNiRhCu", "space_group": "R3m", "property": "optical response and colour of a metal", "method": {"name": "r²SCAN", "program": "dft", "known_error": "In our tests on 21 metals, its reflectance near 633 nm missed the measured one by 4 percentage points in the median, but by 19 to 28 in copper, TiN and AuAl₂, and in an earlier test by 38 in VN."}, "notes": ["The spectrum is that of independent particles, without local fields or spin–orbit coupling. The free electrons' damping isn't calculated, but taken as 0.1 eV. The transitions between bands are smeared by 0.1 eV, and their lifetimes, which would smooth peaks and dips, are left out.", "A reflectance is a flat surface's at normal incidence, and the colour is that of its mirror reflection in daylight. They and ε are means over polarisations. The film is free-standing and has that mean ε, and the sunlight is AM1.5G. The sphere is far smaller than the wavelength, and a value for a range is a mean over photon energy.", "r²SCAN puts the filled d bands of Cu too high, so any transitions from them begin too low, in a true metal by some tenths of an eV.", "The lowest plasmon is taken as the first energy at which ε₁ rises through zero with an ε₂ under 2, or under 5 if that zero is sharp. The strongest peak of energy loss can lie far higher."], "values": {"unscreened_plasma_energy_of_free_electrons_eV": 3.1, "least_unscreened_plasma_energy_over_polarisations_eV": 2.12, "polarisation_of_plasmon_and_onset": "across c", "lowest_plasmon_eV": 7.11, "interband_onset_eV": null, "reflectance_percent": {"450 nm": 51, "550 nm": 56, "633 nm": 55, "650 nm": 55}, "permittivity_at_633_nm": {"ε1": -3.4, "ε2": 19}, "interband_ε2": {"0.5 eV": 47, "0.75 eV": 43, "1 eV": 24, "1.25 eV": 20, "1.5 eV": 23, "2 eV": 19, "3 eV": 10, "5 eV": 4.2}, "plasmonic_quality_−ε1/ε2_at_633_nm": 0.18, "colour_CIELAB": {"L*": 80, "a*": -2, "b*": 4, "C*": 4}, "sunlight_absorbed_by_an_opaque_piece_percent": 46, "daylight_through_a_10_nm_film_percent": 28, "width_of_hyperbolic_range_eV": 0.0, "absorption_of_a_small_sphere_in_water_um2_per_um3": {"400 to 700 nm": 15, "700 to 1350 nm": 4.3}, "mean_interband_ε2_from_800_to_2500_nm": 32}, "structure": {"cell": {"a": 4.183, "c": 15.557}, "sites": [["Sr", "3a", 0, 0, 0], ["Ni", "3a", 0, 0, 0.49], ["Rh", "3a", 0, 0, 0.8112], ["Cu", "3a", 0, 0, 0.1884]], "relaxed_in": "r²SCAN", "starting_structure": "a calculated one from the Alexandria database"}, "ground_state": {"method": "r²SCAN", "program": "dft", "energy_above_hull_meV_per_atom": 38, "magnetic_order": "none"}, "notes_on_the_results": {"notes": ["The free electrons' plasma energy is 3.10 eV (3.5 across c and 2.1 along c). The plasmon is given for light polarised across c, where the crystal conducts best. That polarisation's ε₁ first rises through zero at 0.38 eV, but with an ε₂ of 80 that is too damped to count as a plasmon. The lowest zero that is sharp, or has little loss, is the plasmon at 7.11 eV. By axis, the lowest plasmons are: 7.11 eV (a zero at 0.38 eV is too damped) across c and none under 8 eV (a zero at 0.54 eV is too damped) along c.", "Up to 8 eV, the mean ε₂ of the transitions between bands has local peaks of 61 at 0.6 eV and 28 at 1.6 eV. For light polarised across c, the ε₂ of the transitions between bands is already over 1 at 0.3 eV, the lowest energy that is looked at, so no onset is given. A clear window, in which it stays under 1 just above the plasmon, is looked for only where the plasmon lies under 5 eV.", "At 633 nm, by axis, ε is −9.7 + 24i across c and 9.3 + 8.5i along c. Depending on the polarisation, it reflects 65% across c and 34% along c, a contrast of 31 points.", "The absorption of a small sphere of it in water has no strong, clear peak between 0.5 and 5 eV, but rises to 135 μm² per μm³ by 5 eV. The sphere's plasmon needs ε₁ near −3.5 and a small ε₂.", "From 1.63 eV to 4.37 eV, ε₁ is negative for one polarisation and positive for another, and that is the widest of several such stretches. But to count as hyperbolic it has to be larger in size than ε₂ in both, and no such range is 0.05 eV wide. Within that stretch it comes nearest at 2.36 eV, where ε is −11 + 15i across c and 8.6 + 9.1i along c."]}, "run_times": {"this_property": ["r²SCAN single point with independent-particle optics (4 atoms, 864 k-points, 72 bands, k·p interpolation between the k-points): 57 s on 4 vCPUs (AMD EPYC)."]}}